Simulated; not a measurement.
{"formula": "Rb3SbCl6", "space_group": "P2_1/c", "property": "orbital make-up of the electronic states", "method": {"name": "r²SCAN+rVV10, with Löwdin's projections of the states", "program": "our DFT code", "known_error": "In our tests on 61 crystals, our DFT code and VASP agreed within 0.05 eV on a centre and 1 point on a share nine times in ten, but another choice of orbitals often changes a share by 10 to 60% of itself, and typically moves a centre by 0.1 eV, or by 0.3 for an early metal's d and 0.7 for a metal's p."}, "notes": ["Our DFT code projects the states on free atoms' orbitals, made orthogonal by Löwdin's method, and our own script averages over energy, so counts and shares are approximate.", "A shell's centre is the mean energy of the middle 80% of its filled states, over all its element's atoms, and its marks are the means around their 10% and 90% points. Its count includes its share of the bonds, so a formally empty shell has one too.", "Energies are from the valence-band top, and states are counted down to −17 eV. A shell may have gaps between its marks, so its centre is a mean and needn't be a level. Weight in a distant band can pull a mark far out, and the centre too.", "The shares of the highest filled and the lowest empty state are means over any states that are degenerate with them. Those within 0.3 eV can differ, since a flatter band nearby can outweigh that state.", "The rest of the states lies in shells that aren't named, such as most elements' outer s, or in no orbital, as between the atoms. Most metals' empty p shells aren't projected on, so their neighbours' counts and shares take in part of that weight.", "These states are calculated without spin–orbit coupling, which would split Rb 4p and Sb 5p.", "The remaining notes are on the crystal's structure and ground state.", "The gap of a halide in r²SCAN+rVV10 is typically 25 to 35% too narrow, by our tests.", "With spin–orbit coupling a gap in r²SCAN+rVV10 is usually too narrow, so it needn't be nearer the real one than the gap without."], "caution": "The crystal's structure or ground state is in some doubt; see the notes after the results.", "structure": {"cell": {"a": 7.469, "b": 8.212, "c": 12.934, "beta": 123.26}, "sites": [["Rb", "2a", 0, 0, 0], ["Rb", "4e", 0.2128, 0.0837, 0.747], ["Sb", "2d", 0.5, 0, 0.5], ["Cl", "4e", 0.1559, 0.168, 0.4486], ["Cl", "4e", 0.2733, 0.7237, 0.4297], ["Cl", "4e", 0.3999, 0.0517, 0.2719]], "relaxed_in": "r²SCAN+rVV10", "starting_structure": "a calculated one from the Alexandria database"}, "values": {"filled_shells": {"Rb 4p": {"electrons_per_atom": 6.0, "centre_eV": -9.53, "lower_mark_eV": -9.6, "upper_mark_eV": -9.4}, "Sb 5s": {"electrons_per_atom": 2.0, "centre_eV": -6.87, "lower_mark_eV": -11.8, "upper_mark_eV": -0.1}, "Sb 5p": {"electrons_per_atom": 1.9, "centre_eV": null, "lower_mark_eV": null, "upper_mark_eV": -3.7}, "Cl 3p": {"electrons_per_atom": 5.6, "centre_eV": -2.07, "lower_mark_eV": -3.6, "upper_mark_eV": -1.3}}, "shares_within_0.3_eV_of_the_valence_band_top_percent": {"Cl 3p": 73, "Sb 5s": 24, "the rest": 3}, "shares_within_0.3_eV_of_the_conduction_band_bottom_percent": {"Sb 5p": 59, "Cl 3p": 24, "the rest": 17}, "shares_of_the_highest_filled_state_percent": {"Cl 3p": 74, "Sb 5s": 24, "the rest": 2}, "shares_of_the_lowest_empty_state_percent": {"Sb 5p": 55, "Cl 3p": 21, "the rest": 24}}, "ground_state": {"method": "r²SCAN+rVV10", "program": "our DFT code", "energy_above_hull_meV_per_atom": 22, "magnetic_order": "none"}, "notes_on_the_results": {"notes": ["Part of Sb 5p lies far down, among the s bands, which pull its lower mark down to −14.5 eV, and can pull its centre too, which comes out at −5.09 eV, so neither is given as a value.", "The highest energy at which Rb 4p holds most of the states is −9.43 eV, and the next band begins 1.05 eV above that.", "The remaining notes are on the crystal's structure and ground state.", "The crystal lies 22 meV per atom above another structure of this formula, one built by analogy with a form of Rb₃SmCl₆, in space group C2/c."]}, "run_times": {"this_property": ["Our DFT code, r²SCAN+rVV10 single point with density of states (20 atoms, 36 k-points, 280-point k-mesh for the density of states): 86 s on 16 vCPUs (Intel Xeon)."]}}